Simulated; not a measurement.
{"formula": "Zn4Ta2O9", "space_group": "P-3c1", "property": "effective masses", "method": {"name": "r²SCAN without spin–orbit coupling or phonons, as the bare bands' conductivity masses, averaged over each edge's carriers at 300 K", "program": "The DFT code and BoltzTraP2 26.3.1", "known_error": "In our tests against HSE06 with spin–orbit coupling, r²SCAN's mean masses were 8% off for the electrons of 12 semiconductors and 13% off for the holes of nine, which were mostly too light."}, "notes": ["A carrier's mass is the harmonic mean over directions.", "The distance to the next band is the least at one k-point, among the states within 0.1 eV of the edge.", "The remaining notes are on the crystal's structure and ground state.", "In a wide-gap oxide of Ti, V, Nb, Ta, Mo or W, the gap in r²SCAN is typically 0 to 15% below the measured edge of absorption, by our tests."], "values": {"electron_mass_mₑ": 0.57, "electron_masses_by_direction_mₑ": {"in the ab plane": 0.49, "along c": 0.84}, "electron_density_of_states_mass_mₑ": 0.56, "effective_density_of_conduction_states_at_300_K_per_cm3": 1.1e+19, "conduction_bottom_at": "Γ", "distance_to_the_next_conduction_band_eV": 0.24, "hole_mass_mₑ": 1.7, "hole_masses_by_direction_mₑ": {"in the ab plane": 1.5, "along c": 2.0}, "hole_density_of_states_mass_mₑ": 2.7, "effective_density_of_valence_states_at_300_K_per_cm3": 1.1e+20, "valence_top_at": "K", "distance_to_the_next_valence_band_eV": 0.0}, "structure": {"cell": {"a": 5.172, "c": 14.151}, "sites": [["Zn", "4d", "1/3", "2/3", 0.0159], ["Zn", "4d", "1/3", "2/3", 0.3011], ["Ta", "4c", 0, 0, 0.1408], ["O", "6f", 0.2859, 0, 0.25], ["O", "12g", 0.022, 0.3415, 0.9158]], "relaxed_in": "r²SCAN", "starting_structure": "a calculated one from the Materials Project"}, "ground_state": {"method": "r²SCAN", "program": "dft", "energy_above_hull_meV_per_atom": 31, "magnetic_order": "none"}, "run_times": {"this_property": ["r²SCAN single point with band energies, 6 runs (30 atoms, 36 k-points): from 9 s (bands at 25 k-points) to 44 s (bands at 320 k-points) on 16 vCPUs (AMD EPYC), summing to 2.8 min.", "BoltzTraP2, band interpolation and Boltzmann transport (30 atoms, 8 bands, 428 irreducible k-points): 15 s on 4 vCPUs (Intel Xeon).", "Together these used 45 vCPU-minutes."]}}